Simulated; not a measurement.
{"formula": "SrIn2O4", "space_group": "Fd-3m", "property": "quasiparticle band gap", "method": {"name": "G₀W₀ from r²SCAN, without phonons or spin–orbit coupling, but for the values that name the coupling", "program": "dft", "known_error": "In our tests on 25 oxides such as SnO₂, CaO and LaAlO₃, G₀W₀ from r²SCAN missed 12 measured band gaps by 0.4 eV on average, either way, and lay 0.3 above 13 edges of absorption."}, "notes": ["For the gap with spin–orbit coupling, each band edge is moved as the coupling moves it in r²SCAN.", "Excitons absorb light below this gap: by some tens of meV in a covalent semiconductor, by up to several tenths of an eV in an oxide, and by 1 to 4 eV where molecular ions or separate groups, such as NO₂⁻ or VO₄³⁻, hold them.", "The DFT code gives the quasiparticle levels, and our own scripts extrapolate them in plane waves and k-points and interpolate them onto a denser mesh of k-points."], "caution": "Some of these results are doubtful; see the notes after them.", "values": {"band_gap_eV": 3.7, "gap_type": "direct, or nearly so", "valence_top_at": "Γ", "conduction_bottom_at": "Γ", "least_direct_gap_eV": 3.7, "numerical_error_eV": 0.08, "quasiparticle_weight_at_valence_top": 0.76, "quasiparticle_weight_at_conduction_bottom": 0.84, "gap_between_the_same_states_in_r²SCAN_eV": 2.39, "gap_between_the_same_states_with_bare_exchange_eV": 10.7, "band_gap_with_spin_orbit_eV": 3.7, "gap_type_with_spin_orbit": "indirect, but nearly direct", "valence_top_with_spin_orbit_at": "L", "least_direct_gap_with_spin_orbit_eV": 3.71}, "measured": ["Measured on SrIn2O4 (tunnel structure, Pnma): band gap 3.6 eV.", "Measured on SrIn2O4 (orthorhombic, Pnma): band gap 3.8 eV (powder, UV-vis diffuse reflectance).", "Measured on SrIn2O4 (Pnma): optical gap 3.8 eV (from a Tauc plot, at an unstated temperature, by diffuse reflectance, on a powder)."], "structure": {"origin_choice": 2, "cell": {"a": 9.471}, "sites": [["Sr", "8a", 0.125, 0.125, 0.125], ["In", "16d", 0.5, 0.5, 0.5], ["O", "32e", 0.2681, 0.2681, 0.2681]], "relaxed_in": "r²SCAN", "starting_structure": "a calculated one from the Alexandria database"}, "ground_state": {"method": "r²SCAN", "program": "dft", "energy_above_hull_meV_per_atom": 60, "band_gap_eV": 2.39, "magnetic_order": "none"}, "notes_on_the_results": {"notes": ["Other k-points, in another valley or along a flat band, lie so near an edge in energy that whether the gap is direct is too close to tell. Taken at face value, the valence band is about as high at L as at Γ.", "In r²SCAN the valence-band top is at L, where G₀W₀'s band is too near its own top to tell which is higher.", "On 27 k-points, with the screening and the empty bands cut off at 100 eV, G₀W₀'s gap is an unconverged 3.25 eV. Extrapolating the mesh, from 16 and 27 points, changes that by 0.00 eV. Extrapolating the basis, by runs with harder PAW files and cutoffs of up to 260 eV on a coarser mesh, and by a remainder that is fitted to higher cutoffs in small cells, changes it by +0.46 eV. The numerical error is about ±0.08 eV, mostly from the basis.", "Spin–orbit coupling changes r²SCAN's gap by under 0.02 eV.", "The remaining notes are on the crystal's structure and ground state.", "The crystal lies 60 meV per atom above another structure of this formula, a measured one (COD 2002261) in space group Pnma."]}, "run_times": {"this_property": ["G₀W₀@r²SCAN quasiparticle energies with their ground state, 5 runs (14 atoms): from 9 s (4 k-points, 542 bands, 100 eV screening cutoff) to 24 s (4 k-points, 1,098 bands, 165 eV screening cutoff) on 4 vCPUs (AMD EPYC), summing to 82 s.", "G₀W₀@r²SCAN quasiparticle energies with their ground state (14 atoms, 4 k-points, 2,098 bands, 260 eV screening cutoff): 32 s on 16 vCPUs (Intel Xeon).", "r²SCAN single point with band energies (14 atoms, 4×4×4 k-mesh, bands at 4 k-points): 7 s on 4 vCPUs (AMD EPYC).", "r²SCAN+SOC single point with band energies (14 atoms, 4×4×4 k-mesh, with a search for the band edges over many further k-points): 6 s on 16 vCPUs (AMD EPYC).", "Together these used 16 vCPU-minutes."]}}